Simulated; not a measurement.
{"material": "amorphous Mg₀.₉Ta₀.₁O₀.₇N₀.₃ on InGaAs₂", "family": "amorphous insulators on silicon, germanium and other cubic channels", "design": {"channel": "InGaAs2", "host": "Mg", "guest": "Ta", "share": 0.1, "nitrogen": 0.3}, "what": "one cell of amorphous Mg₀.₉Ta₀.₁O₀.₇N₀.₃", "formula": "Mg63Ta7N21O49", "method": "Quenched from the melt with the learned potential PET-MAD, which also gave the vibrations, and relaxed with its cell in r²SCAN (our DFT code). The gap with vibrations is from one snapshot, so its difference from the gap at rest is noisy. A gap is at Γ. It passes over one filled level for every 20 anions, and up to as many empty ones that are spread over fewer than ten atoms. The optical permittivity is from r²SCAN in VASP.", "check_against_measurements": {"summary": "This method failed its check, against internal photoemission from one group on 12 channels and photoemission from seven groups on silicon. Between channels, a change in the insulator's conduction edge over the channel's valence edge was 0.68 eV off (root mean square), where 0.5 was allowed and predicting no change gives 0.70. A change of insulator was 0.69 eV off for electrons, against 0.64, and 0.87 for holes, against 0.92. Without silica, both were about twice as far off as predicting no change. Against internal photoemission, the conduction edges of insulators other than silica lay 0.5 eV too low on silicon, on average, and 0.5 eV too high on germanium. Barriers for holes were 0.7 eV too high on average, and Al₂O₃'s and HfO₂'s on silicon 0.9 to 2.3 eV too high. Nine of the alloy channels weren't compared, SiGe among them. The channel's gap, which the barrier for electrons subtracts, is unchecked, as are the density, the permittivity and the bonds.", "properties": {}}, "caveats": ["By our own rule, a cell is partly crystallised if its cations' strongest Bragg peak is over half a perfect crystal's. Glassy ones have 0.15 to 0.4 of it, and some lie between.", "The hybrid's gaps of these glasses can miss those of real films by about 2 eV either way. Silica's is 9.9 eV against a measured 8.9 (Afanas'ev and Stesmans, 2000)."], "quench_ps": 14.4, "partly_crystallised": false, "density_g_cm3": 3.737, "optical_permittivity_zz": 3.555, "gap_ev": {"r2scan": 2.562, "hse06": 3.283, "dielectric_dependent_pbe0": 4.24, "dielectric_dependent_pbe0_with_vibrations": 4.178}, "cations": {"Mg": {"anions_around": 4.413, "median_bond_angstrom": 2.053}, "Ta": {"anions_around": 4.571, "median_bond_angstrom": 1.944}}, "largest_force_left_ev_angstrom": 0.029, "structure_from_learned_potential": {"lattice_angstrom": [[11.997, 0.0, 0.0], [0.0, 11.997, 0.0], [0.0, 0.0, 11.997]], "sites_fractional": [["N", 0.4185, 0.6329, 0.142], ["O", 0.1706, 0.137, 0.8801], ["Ta", 0.301, 0.7028, 0.0511], ["Mg", 0.1292, 0.6977, 0.4181], ["O", 0.4289, 0.459, 0.3481], ["Mg", 0.6721, 0.4394, 0.9085], ["O", 0.9141, 0.3159, 0.2031], ["O", 0.4146, 0.4316, 0.6199], ["O", 0.9634, 0.3345, 0.4885], ["O", 0.1914, 0.0747, 0.4614], ["Mg", 0.4326, 0.3815, 0.7747], ["O", 0.2499, 0.6279, 0.6738], ["O", 0.4579, 0.5583, 0.8159], ["Mg", 0.5971, 0.849, 0.9346], ["Mg", 0.8054, 0.2964, 0.7815], ["Mg", 0.2825, 0.5533, 0.8149], ["Ta", 0.3407, 0.0933, 0.4059], ["O", 0.5808, 0.2508, 0.2174], ["Mg", 0.704, 0.8586, 0.373], ["N", 0.1018, 0.8199, 0.537], ["Mg", 0.5189, 0.0488, 0.9948], ["Mg", 0.0572, 0.9462, 0.4206], ["O", 0.3655, 0.3665, 0.139], ["Mg", 0.0883, 0.6175, 0.6532], ["N", 0.7414, 0.7666, 0.2222], ["Mg", 0.502, 0.4638, 0.1925], ["Mg", 0.4176, 0.8738, 0.7754], ["N", 0.0269, 0.0342, 0.651], ["Mg", 0.257, 0.2325, 0.7882], ["O", 0.0301, 0.5602, 0.7979], ["Ta", 0.8972, 0.398, 0.0668], ["Mg", 0.4417, 0.0975, 0.668], ["O", 0.3692, 0.7878, 0.9356], ["N", 0.6391, 0.7951, 0.7643], ["Mg", 0.7759, 0.6526, 0.9926], ["O", 0.7802, 0.0887, 0.1319], ["Mg", 0.0804, 0.4075, 0.8376], ["O", 0.7299, 0.9441, 0.9528], ["O", 0.3792, 0.087, 0.0705], ["Mg", 0.2953, 0.3644, 0.2992], ["N", 0.4318, 0.1696, 0.5078], ["Mg", 0.3289, 0.5856, 0.2928], ["Mg", 0.6303, 0.4457, 0.651], ["O", 0.7328, 0.143, 0.8014], ["Mg", 0.6269, 0.5359, 0.4397], ["O", 0.2335, 0.3875, 0.4602], ["Ta", 0.0126, 0.8771, 0.6622], ["O", 0.9706, 0.2742, 0.7874], ["N", 0.304, 0.1852, 0.2842], ["Mg", 0.0278, 0.201, 0.9254], ["Mg", 0.0987, 0.4544, 0.3962], ["Ta", 0.8966, 0.8158, 0.2587], ["Mg", 0.8916, 0.9103, 0.9591], ["Mg", 0.1763, 0.9726, 0.8445], ["Mg", 0.116, 0.8721, 0.1207], ["O", 0.293, 0.7171, 0.3867], ["Mg", 0.045, 0.7036, 0.8929], ["N", 0.0446, 0.3757, 0.0094], ["Mg", 0.5778, 0.2064, 0.8298], ["Mg", 0.9971, 0.2303, 0.6319], ["Mg", 0.5972, 0.6434, 0.8209], ["N", 0.7905, 0.3328, 0.9722], ["Mg", 0.7179, 0.9313, 0.1192], ["O", 0.087, 0.1527, 0.1209], ["O", 0.8645, 0.5522, 0.1041], ["Mg", 0.9108, 0.6692, 0.4746], ["O", 0.8026, 0.4239, 0.6758], ["O", 0.6013, 0.1785, 0.9851], ["N", 0.8428, 0.9196, 0.7105], ["Mg", 0.6505, 0.3431, 0.3345], ["Mg", 0.4729, 0.5592, 0.9856], ["Mg", 0.4187, 0.7987, 0.4633], ["Mg", 0.4209, 0.2173, 0.1617], ["O", 0.0534, 0.5762, 0.4995], ["N", 0.2446, 0.3961, 0.7935], ["Mg", 0.7578, 0.1164, 0.9661], ["Mg", 0.7833, 0.5897, 0.2626], ["O", 0.2836, 0.8222, 0.1561], ["Mg", 0.458, 0.3512, 0.4873], ["O", 0.7417, 0.5717, 0.8464], ["Ta", 0.9303, 0.242, 0.3607], ["Mg", 0.6955, 0.135, 0.2566], ["Mg", 0.5841, 0.7579, 0.6117], ["Mg", 0.8862, 0.0818, 0.7584], ["O", 0.1284, 0.702, 0.0476], ["N", 0.943, 0.8995, 0.1263], ["O", 0.6015, 0.0584, 0.6167], ["O", 0.7954, 0.5627, 0.4313], ["Mg", 0.2197, 0.1054, 0.0323], ["Mg", 0.1877, 0.0669, 0.624], ["Mg", 0.6397, 0.3009, 0.0738], ["Mg", 0.2409, 0.7947, 0.6508], ["O", 0.9248, 0.0741, 0.9357], ["N", 0.874, 0.8819, 0.4088], ["O", 0.1703, 0.2321, 0.6305], ["Mg", 0.1341, 0.1079, 0.2757], ["Mg", 0.5524, 0.9972, 0.4735], ["Ta", 0.8027, 0.7769, 0.7627], ["O", 0.8865, 0.6904, 0.6516], ["Mg", 0.8173, 0.4194, 0.5165], ["O", 0.8386, 0.1669, 0.6026], ["Mg", 0.2536, 0.3946, 0.6219], ["N", 0.8799, 0.7526, 0.9007], ["O", 0.1989, 0.9481, 0.0016], ["Mg", 0.8725, 0.5455, 0.7513], ["Mg", 0.2449, 0.4483, 0.0753], ["O", 0.0926, 0.2777, 0.3239], ["O", 0.7704, 0.2336, 0.3611], ["N", 0.9892, 0.6905, 0.297], ["N", 0.5396, 0.9042, 0.0952], ["O", 0.4216, 0.2131, 0.7776], ["Mg", 0.0875, 0.3146, 0.1686], ["N", 0.4024, 0.9457, 0.3739], ["Mg", 0.3565, 0.925, 0.0497], ["O", 0.582, 0.8284, 0.4711], ["O", 0.5802, 0.5978, 0.593], ["Mg", 0.6811, 0.2045, 0.5634], ["Mg", 0.5667, 0.7355, 0.1387], ["N", 0.1725, 0.4883, 0.2309], ["N", 0.1065, 0.8252, 0.7797], ["O", 0.136, 0.94, 0.2784], ["Mg", 0.5046, 0.9653, 0.2428], ["Mg", 0.06, 0.605, 0.1695], ["Mg", 0.2721, 0.8612, 0.3072], ["N", 0.9733, 0.0982, 0.3853], ["O", 0.4131, 0.7787, 0.6314], ["O", 0.6076, 0.6854, 0.9862], ["O", 0.2889, 0.5619, 0.9729], ["O", 0.2997, 0.9783, 0.7104], ["O", 0.6365, 0.0058, 0.3303], ["O", 0.6042, 0.3598, 0.7862], ["N", 0.6378, 0.3653, 0.5011], ["Mg", 0.1664, 0.2433, 0.4681], ["O", 0.5185, 0.9806, 0.8437], ["Mg", 0.9416, 0.0691, 0.1139], ["Mg", 0.6673, 0.9882, 0.7553], ["Mg", 0.8739, 0.0317, 0.5168], ["O", 0.5722, 0.4435, 0.0356], ["Mg", 0.4169, 0.5947, 0.6421], ["O", 0.6485, 0.4961, 0.2719]]}, "structure_after_r2scan": {"lattice_angstrom": [[11.822, -0.023, -0.253], [-0.023, 12.172, 0.111], [-0.253, 0.111, 11.974]], "sites_fractional": [["N", 0.4212, 0.6315, 0.1433], ["O", 0.173, 0.1316, 0.8786], ["Ta", 0.3005, 0.7038, 0.0532], ["Mg", 0.1323, 0.696, 0.4231], ["O", 0.4323, 0.4582, 0.3467], ["Mg", 0.669, 0.4427, 0.9089], ["O", 0.9215, 0.3168, 0.1941], ["O", 0.4162, 0.4345, 0.6242], ["O", 0.9651, 0.3333, 0.4863], ["O", 0.1903, 0.0723, 0.458], ["Mg", 0.4309, 0.3814, 0.7794], ["O", 0.2505, 0.6341, 0.6783], ["O", 0.458, 0.5615, 0.8186], ["Mg", 0.5948, 0.8501, 0.9393], ["Mg", 0.8079, 0.3032, 0.7891], ["Mg", 0.2815, 0.5516, 0.8154], ["Ta", 0.3419, 0.0923, 0.406], ["O", 0.5753, 0.2464, 0.2144], ["Mg", 0.7069, 0.8588, 0.3745], ["N", 0.0986, 0.8138, 0.5382], ["Mg", 0.5201, 0.052, 0.9951], ["Mg", 0.0563, 0.9441, 0.4202], ["O", 0.353, 0.3665, 0.1355], ["Mg", 0.0876, 0.6219, 0.656], ["N", 0.7387, 0.7618, 0.2292], ["Mg", 0.4969, 0.4642, 0.1887], ["Mg", 0.4261, 0.8695, 0.7701], ["N", 0.0213, 0.0303, 0.6352], ["Mg", 0.2547, 0.2318, 0.7877], ["O", 0.0304, 0.5613, 0.7994], ["Ta", 0.907, 0.4033, 0.0614], ["Mg", 0.4378, 0.0923, 0.6738], ["O", 0.3719, 0.7874, 0.9396], ["N", 0.6349, 0.7961, 0.7681], ["Mg", 0.781, 0.6534, 0.9956], ["O", 0.7795, 0.091, 0.1314], ["Mg", 0.0806, 0.4066, 0.8343], ["O", 0.7275, 0.9501, 0.9476], ["O", 0.3822, 0.0836, 0.0761], ["Mg", 0.2939, 0.3676, 0.2968], ["N", 0.4216, 0.1725, 0.5147], ["Mg", 0.3291, 0.5866, 0.2933], ["Mg", 0.6229, 0.4446, 0.6486], ["O", 0.7326, 0.1504, 0.7941], ["Mg", 0.6197, 0.5297, 0.4353], ["O", 0.2432, 0.3861, 0.4613], ["Ta", 0.0062, 0.8756, 0.6567], ["O", 0.9731, 0.2701, 0.7834], ["N", 0.3011, 0.187, 0.2852], ["Mg", 0.0313, 0.1975, 0.9247], ["Mg", 0.1039, 0.4559, 0.3965], ["Ta", 0.896, 0.8144, 0.2618], ["Mg", 0.8916, 0.9139, 0.9528], ["Mg", 0.1795, 0.9683, 0.844], ["Mg", 0.1126, 0.8682, 0.1202], ["O", 0.2963, 0.717, 0.3872], ["Mg", 0.0455, 0.7045, 0.8937], ["N", 0.0554, 0.3759, 0.0073], ["Mg", 0.5788, 0.2104, 0.8268], ["Mg", 0.9967, 0.2316, 0.6262], ["Mg", 0.5969, 0.6474, 0.8288], ["N", 0.7951, 0.3391, 0.9686], ["Mg", 0.7252, 0.9339, 0.1155], ["O", 0.0886, 0.1487, 0.1189], ["O", 0.8771, 0.5542, 0.1043], ["Mg", 0.914, 0.6587, 0.476], ["O", 0.8029, 0.4251, 0.6769], ["O", 0.6047, 0.1803, 0.9814], ["N", 0.8421, 0.9208, 0.7217], ["Mg", 0.639, 0.3394, 0.3359], ["Mg", 0.472, 0.5633, 0.9875], ["Mg", 0.4229, 0.7985, 0.4638], ["Mg", 0.4136, 0.2195, 0.1614], ["O", 0.0596, 0.5712, 0.5041], ["N", 0.2452, 0.395, 0.7934], ["Mg", 0.7599, 0.1184, 0.9632], ["Mg", 0.7807, 0.5867, 0.2675], ["O", 0.2886, 0.8203, 0.1586], ["Mg", 0.449, 0.3521, 0.4917], ["O", 0.7424, 0.5736, 0.8485], ["Ta", 0.9341, 0.2483, 0.3526], ["Mg", 0.6992, 0.136, 0.2572], ["Mg", 0.587, 0.7518, 0.6122], ["Mg", 0.8834, 0.0857, 0.7474], ["O", 0.1249, 0.7043, 0.0521], ["N", 0.934, 0.8973, 0.1262], ["O", 0.5958, 0.0526, 0.6236], ["O", 0.7951, 0.5553, 0.4341], ["Mg", 0.2194, 0.098, 0.0343], ["Mg", 0.1849, 0.0651, 0.621], ["Mg", 0.6393, 0.3, 0.0742], ["Mg", 0.2406, 0.798, 0.6513], ["O", 0.9242, 0.0762, 0.9362], ["N", 0.878, 0.8868, 0.4069], ["O", 0.1714, 0.2284, 0.6288], ["Mg", 0.1318, 0.1042, 0.2783], ["Mg", 0.5586, 0.9898, 0.4787], ["Ta", 0.8013, 0.7778, 0.7653], ["O", 0.885, 0.6953, 0.6528], ["Mg", 0.8118, 0.4085, 0.517], ["O", 0.8364, 0.1641, 0.5915], ["Mg", 0.2529, 0.3947, 0.6232], ["N", 0.8803, 0.7539, 0.9047], ["O", 0.1973, 0.9441, 0.0033], ["Mg", 0.8688, 0.5489, 0.7492], ["Mg", 0.2292, 0.4531, 0.0705], ["O", 0.0982, 0.2836, 0.3235], ["O", 0.7733, 0.2477, 0.3491], ["N", 0.9903, 0.6909, 0.303], ["N", 0.5445, 0.9057, 0.0981], ["O", 0.4198, 0.2123, 0.7758], ["Mg", 0.0959, 0.3041, 0.1647], ["N", 0.4069, 0.9474, 0.3759], ["Mg", 0.3611, 0.9216, 0.0508], ["O", 0.5889, 0.8263, 0.4736], ["O", 0.5763, 0.5965, 0.5856], ["Mg", 0.6732, 0.1998, 0.5774], ["Mg", 0.5714, 0.7375, 0.1428], ["N", 0.1741, 0.497, 0.2341], ["N", 0.1014, 0.8278, 0.7792], ["O", 0.134, 0.9376, 0.2774], ["Mg", 0.5075, 0.9715, 0.2425], ["Mg", 0.0543, 0.6089, 0.1735], ["Mg", 0.2732, 0.8613, 0.307], ["N", 0.9719, 0.1027, 0.3681], ["O", 0.4155, 0.7786, 0.6291], ["O", 0.6115, 0.687, 0.9915], ["O", 0.2818, 0.5676, 0.9722], ["O", 0.2979, 0.9709, 0.7076], ["O", 0.6421, 0.01, 0.3384], ["O", 0.603, 0.3623, 0.7872], ["N", 0.6326, 0.359, 0.5035], ["Mg", 0.1788, 0.2425, 0.467], ["O", 0.5137, 0.9818, 0.8455], ["Mg", 0.9412, 0.0659, 0.1174], ["Mg", 0.667, 0.9868, 0.7659], ["Mg", 0.8753, 0.0404, 0.4983], ["O", 0.568, 0.4411, 0.0335], ["Mg", 0.4146, 0.5959, 0.6431], ["O", 0.6469, 0.4911, 0.2697]]}, "run_times": ["r²SCAN and HSE06 on the channel's crystal in our DFT code (8 atoms): 279 s on 16 vCPUs (AMD EPYC).", "melt, quench and vibrations of the glass with PET-MAD, 6 runs (140 atoms): 1,659 to 4,506 s each on 4 vCPUs (AMD EPYC, Intel Xeon).", "r²SCAN relaxation of the glass in our DFT code, 6 runs (140 atoms): 149 to 463 s each on 16 vCPUs (AMD EPYC, Intel Xeon).", "levels of the glass in our DFT code, once with HSE06 and twice with dielectric-dependent PBE0, 6 runs (140 atoms): 396 to 1,969 s each on 16 vCPUs (AMD EPYC, Intel Xeon).", "melt and quench of the insulator on the channel with PET-MAD, 10 runs (280 atoms): 936 to 1,945 s each on 16 vCPUs (AMD EPYC, Intel Xeon).", "r²SCAN relaxation of the stack in our DFT code, 10 runs (280 atoms): 390 to 1,287 s each on 16 vCPUs (AMD EPYC, Intel Xeon)."]}